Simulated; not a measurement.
{"formula": "BaMg(CO3)2", "space_group": "R-3c", "property": "point defect", "of": {"defect": "Li on Mg's site"}, "method": {"name": "r²SCAN supercell at one k-point, searched from several starting structures in PBEsol, corrected for its size, and set against HSE06's band edges", "program": "VASP 6.6.1, with our DFT code for the band edges and the permittivity, and pydefect 0.10.1 for the correction", "known_error": "Twenty-four acceptors' levels were 0.26 eV from measured ones on average, and mostly too deep, and localised holes were up to 0.8 eV too deep; formation energies were 0.5 eV off for Schottky and Frenkel pairs, nearly all in halides, and a like calculation of neutral oxygen vacancies was 0.8 eV off."}, "notes": ["Charges from +1 to −1 were calculated, in a supercell of 80 atoms whose images lie 10.0 Å apart. There, at one mean-value k-point, away from Γ, VASP relaxed eight defect structures with PBEsol, and then, with r²SCAN, the best at each charge that the defect held. A relaxation stops, often at its first step in the second functional, once it is predicted to gain under 4 meV more in the first or 8 meV in the second, and that gain is counted. One that runs out of steps may have up to 50 meV left. The size correction (after Kumagai and Oba) uses a static permittivity of 8.6 to 13.8 by axis.", "The remaining notes are on the crystal's structure and ground state.", "The gap in r²SCAN is typically 20 to 30% too narrow, by our tests."], "caution": "Some of these results are doubtful; see the notes after them.", "values": {"host_band_gap_eV": 6.28, "stable_charges": [0, -1], "further_charges_may_be_stable": true, "transition_levels": [{"charges": "0/-1", "above_valence_band_eV": 1.31, "below_conduction_band_eV": 4.96, "kind": "hole localised at the defect"}], "formation_energy_with_fermi_level_at_valence_band_top_eV": {"0": 1.12, "-1": 2.44}, "formation_energy_with_fermi_level_in_mid_gap_eV": -0.7, "growth_for_these_energies": {"favours_the_defect": "most", "chemical_potentials_from_elements_at_0_K_eV": {"Li": -3.47, "Mg": -5.86}, "in_equilibrium_with": ["O₂ gas at 1000 K and 1 bar", "solid MgCO₃ from the Materials Project", "solid CO₂ from the Materials Project", "solid Li₂CO₃ from the Materials Project"]}, "unpaired_electrons": {"0": 1, "-1": 0}, "capture_of_a_carrier": {"charge_before": 0, "captures": "electron", "zero_phonon_line_eV": 4.96, "relaxation_energy_eV": 1.41, "mean_phonon_energy_meV": 76, "huang_rhys_factor": null, "classical_barrier_to_nonradiative_capture_eV": 2.24, "emission_peak_if_radiative_eV": 3.55, "emission_width_at_300_K_eV": 0.81}}, "structure": {"cell": {"a": 5.025, "c": 33.491}, "sites": [["Ba", "6a", 0, 0, 0.25], ["Mg", "6b", 0, 0, 0], ["C", "12c", 0, 0, 0.1306], ["O", "36f", 0.0418, 0.482, 0.2962]], "relaxed_in": "r²SCAN", "starting_structure": "a calculated one from the Materials Project"}, "ground_state": {"method": "r²SCAN", "program": "our DFT code", "energy_above_hull_meV_per_atom": 1, "magnetic_order": "none"}, "notes_on_the_results": {"notes": ["Aligned by the mean electrostatic potential, HSE06's valence-band top lies 0.90 eV below r²SCAN's, and its conduction-band bottom 0.44 eV above r²SCAN's, whose gap is 4.94 eV with the supercell's settings. Unless it is said below, a deep level stays put while those edges move, so its depth changes by that edge's shift.", "At the level (0/−1) the hole is localised on and around one O (one with 2 Ba, 1 C and 1 Li neighbours). Its energy is taken from the orbital that it empties, in the distorted cell with that orbital filled, since r²SCAN would spread it out, and moves with the valence-band top from r²SCAN to HSE06. It isn't known whether the defect can turn positive, since no starting structure put a second hole into the first one's distortion.", "At a charge of −1, it has 6 O at 2.11 Å, where Mg had 6 O at 2.06 Å. At a charge of 0 the defect has the localised hole. 53% of its orbital is on one O, with 41% in all on two more O nearby. The first O's bond to C, of 1.27 Å, hardly changes, its bond to Li, of 2.11 Å, lengthens by 0.08 Å, and its 2 bonds to Ba, of 2.79 to 2.88 Å, lengthen by between 0.28 and 0.37 Å. The O moves 0.27 Å relative to those neighbours.", "At a charge of 0 the defect can capture an electron from the conduction-band bottom, which frees 4.96 eV. The atoms then move, by 5.4 amu^½ Å in mass-weighted distance, and give 1.41 eV to phonons, so the emission peaks at 3.55 eV. Of that relaxation, 0.51 eV is the correction for the cell's size, mostly for the ions' polarisation beyond it. The motion and its forces are only those within the cell. By the forces that set off that motion, the phonons' mean energy is 76 meV, and so the Huang–Rhys factor is 19. That makes the band 0.77 eV wide at half its height in the cold, and 0.81 eV at 300 K. The two states' parabolas cross 2.2 eV up, which is the classical barrier to capture without light. Any error in HSE06's gap passes into these energies. Stiff modes rule the phonons' mean energy, and far softer ones the atoms' motion, so that Huang–Rhys factor can't be trusted. The electron is taken from its band's edge, though by this method it first traps itself in this crystal, by 1.67 eV, which would lower the zero-phonon line by as much. In our tests in GaN, this method's emission peaks were 0.15 to 0.9 eV too low.", "At a charge of +1, r²SCAN's own state would be stable. It is left out, since this method can't put a further hole's energy on the same footing as the trapped first one's, so the defect may well turn positive.", "These further numbers aren't settled. A state at a charge of +1 isn't counted, since this method can't put a further, loosely held hole on the same footing as the trapped first one. If it is counted, then by r²SCAN's own states, at +1, 0 and −1, without the trapped one, (+1/0) lies 0.69 eV above the valence-band top.", "By this method a hole also traps itself in the perfect crystal, by 0.89 eV, so no more than the rest of its depth binds it to the defect.", "O₂ is taken as no richer than at 1000 K and 1 bar, and all else is at 0 K. With the Fermi level less than 3.84 eV below the conduction-band bottom its energy is below zero, so it would form until it had pushed the Fermi level back.", "Only the nearest neighbours are listed, so longer bonds may be left out. HSE06 often makes so wide a gap too narrow, by a few tenths of an eV or, in the widest, by over 2 eV, so levels may lie further from one edge or both than is given, and one just inside the true gap may be missed. The edges' error also passes into the formation energies of charged states, and of those with a shallow or localised carrier."]}, "run_times": {"this_property": ["Our DFT code, r²SCAN single point (20 atoms, 49 k-points): 8 s on 4 vCPUs (AMD EPYC).", "Our DFT code, HSE06 single point (20 atoms, 25 k-points): 23 s on 16 vCPUs (AMD EPYC).", "Our DFT code, r²SCAN single point with band energies (20 atoms, 100 k-points, bands at 4 k-points): 11 s on 4 vCPUs (AMD EPYC).", "Our DFT code, r²SCAN DFPT Γ-point phonons, permittivity and Born charges with their ground state (20 atoms, 49 k-points, further k-points of its own for the field's response): 29 s on 16 vCPUs (AMD EPYC).", "pydefect, finite-size charge corrections, 12 runs: 2 to 3 s each on 4 vCPUs (Intel Xeon), summing to 25 s.", "Its runs, timed or not, include those on the perfect crystal, and any on an element, but not those behind its hull of competing phases."]}}